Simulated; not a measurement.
{"formula": "Rh2Pt9Au", "space_group": "P4/mmm", "property": "magnetic ground state among collinear orders", "method": {"name": "r²SCAN", "program": "dft", "known_error": "On metals with no moment on V to Ni or in an f shell in our tests, it told rightly whether a magnet has a net moment or is an antiferromagnet in 4 of 7, gave moments to 7 of 18 that have no magnetic order, and made weak magnets' moments several times too large. Its competing phases and elements may have used any of our builds. Put on one zero, their energies agreed within 0.13 meV per atom in nine of ten, but about one magnetic run in fifty ended in another state."}, "notes": ["The moments are spins alone, and a site's is that within a sphere whose radius is about 0.4 of its atom's shortest bond.", "A label such as Pt1 counts that element's sites, in the structure's order.", "The values with spin–orbit coupling rest on a further run, with no atom moved and the spins started along c. All the others leave it out.", "The magnetic orders were compared without spin–orbit coupling, which is strong on Rh, and can change which is lowest.", "r²SCAN can give a metal moments that are too large, or that the real one lacks, and can choose the wrong order."], "caution": "Some of these results are doubtful; see the notes after them.", "structure": {"cell": {"a": 3.934, "c": 11.857}, "sites": [["Rh", "2g", 0, 0, 0.3341], ["Pt", "1c", 0.5, 0.5, 0], ["Pt", "2e", 0, 0.5, 0.5], ["Pt", "2h", 0.5, 0.5, 0.3364], ["Pt", "4i", 0, 0.5, 0.1725], ["Au", "1a", 0, 0, 0]], "relaxed_in": "r²SCAN", "starting_structure": "a calculated one from the Alexandria database"}, "values": {"magnetic_order": "ferromagnetic", "kind_of_order_is_decided_in_this_method": true, "net_moment_μB_per_formula_unit": 6.59, "magnetisation_T": 0.42, "site_moments_μB": {"Rh": 1.23, "Pt1": 0.34, "Pt2": 0.57, "Pt3": 0.52, "Pt4": 0.42, "Au": 0.09}, "spin_polarisation_at_fermi_level_percent": -33, "with_spin_orbit": {"sizes_of_spin_moments_μB": {"Rh": 0.77, "Pt": {"from": 0.17, "to": 0.36}}, "net_spin_moment_μB_per_formula_unit": 3.89}, "without_it_on_the_same_k_points": {"sizes_of_spin_moments_μB": {"Rh": 1.17, "Pt": {"from": 0.26, "to": 0.55}}, "net_spin_moment_μB_per_formula_unit": 5.92}, "list_of_orders": [{"order": "parallel spins", "energy_meV_per_magnetic_atom": 0}, {"order": "spins opposed in all of the Pt3–Pt3 pairs at 3.88 Å, 1/5 of the Rh–Rh pairs at 3.93 Å and all at 7.92 Å (0.9 μB on Rh and 0.2 μB on only half of the Pt)", "energy_meV_per_magnetic_atom": 5.3}, {"order": "spins opposed in none of the Pt3–Pt3 pairs at 3.88 Å, none of the Rh–Rh pairs at 3.93 Å and all at 7.92 Å", "energy_meV_per_magnetic_atom": 13.4}]}, "ground_state": {"method": "r²SCAN", "program": "dft", "energy_above_hull_meV_per_atom": 28}, "notes_on_the_results": {"notes": ["By their coarse meshes of k-points, the list's energies can be several meV off.", "The polarisation is averaged over about 0.1 eV, and is negative since it favours the minority spin.", "This is the lowest state found from 37 collinear starts. The list's distances and energies, per Rh, are from rougher runs with fewer k-points, on the structure relaxed from parallel spins. With the two compared states relaxed and with the full k-points, the best other state lies 14.0 meV per Rh higher. The list leaves out further states, from +22 up."]}}